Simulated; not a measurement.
{"formula": "BiSe2", "space_group": "C2/m", "property": "lattice thermal conductivity", "of": {"temperature_K": 600}, "method": {"name": "the phonons' Boltzmann equation with three-phonon, four-phonon and isotope scattering, and wave-like tunnelling between branches, on forces from r²SCAN+rVV10", "program": "The DFT code, phono3py 4.13 and FourPhonon 1.3, with our own scripts for the force constants", "known_error": "In our test of r²SCAN+rVV10 near 300 K on 14 crystals of layers or chains, and none of molecules, it was typically a factor of 1.4 from the measured value, and mostly too high."}, "notes": ["The conductivity is a mean over directions, for the perfect lattice as it is at 0 K, whether or not that survives to this temperature.", "The force constants were fitted to the forces in 244 randomly displaced supercells, with Born charges found by perturbation theory with r²SCAN.", "Across weak bonds the value is the least sure: in three layered crystals, other random supercells moved it by 11 to 24%, and the ratio of the best direction to the worst by up to 37%.", "The strongest bonds set the cubic forces' share, which says little of a loosely held atom.", "The carriers' medians are weighted by the heat that each mode carries, and that of the free path needn't be the product of the other two. These medians follow whichever modes still carry the heat, so more scattering can raise them.", "The carriers' speed along a direction is only its part that way, and the figures that name no direction are of the mean.", "Branches are counted from the lowest at each wavevector.", "The phonons' mesh has 2,142 wavevectors, and a listed mode's share of the heat is that of all its equivalent wavevectors together. The modes nearest Γ also stand for the longer waves that the mesh misses, so their shares, and those of the lowest frequencies, depend on the mesh. The four-phonon rates are sampled at random, so the lifetime and share of a mode that is scattered mostly that way can be far off.", "Tunnelling between branches is in the conductivity, and is left out of the shares of the heat and of the medians.", "The grains' walls are taken to scatter every phonon. The values by axis within one grain have the bulk crystal's tunnelling.", "An element's sites are numbered in the order in which the structure lists them.", "Wavevectors q are in the reciprocal axes of the conventional cell.", "The vibrations are calculated without spin–orbit coupling, which can shift them with such heavy atoms.", "The remaining notes are on the crystal's structure and ground state.", "The ground state's two gaps alone don't show whether spin–orbit coupling has inverted the bands.", "Without spin–orbit coupling, the gap in r²SCAN+rVV10 of a compound of Pb, Bi or Po can be far wider than the real one, as it is in PbTe and Bi₂Te₃.", "With spin–orbit coupling a gap in r²SCAN+rVV10 is usually too narrow, unless the bands are inverted, so it needn't be nearer the real one than the gap without."], "caution": "Some of these results are doubtful; see the notes after them.", "structure": {"cell": {"a": 11.213, "b": 4.103, "c": 8.035, "beta": 107.4}, "sites": [["Bi", "4i", 0.1013, 0, 0.3275], ["Se", "4i", 0.351, 0, 0.3911], ["Se", "4i", 0.3903, 0, 0.9299]], "relaxed_in": "r²SCAN+rVV10", "starting_structure": "a calculated one from the Alexandria database"}, "values": {"conductivity_W_per_m_K": 0.97, "conductivity_by_axis_W_per_m_K": {"a": 0.61, "b": 1.5, "c": 0.66}, "principal_conductivities_W_per_m_K": [0.45, 0.97, 1.5], "isotopically_pure_conductivity_W_per_m_K": 0.97, "conductivity_in_100_nm_grains_W_per_m_K": 0.81, "conductivity_by_axis_within_one_100_nm_grain_W_per_m_K": {"a": 0.49, "b": 1.3, "c": 0.52}, "frequency_below_which_heat_is_carried_in_100_nm_grains_cm-1": {"50%": 32, "90%": 95}, "percent_of_heat_by_the_lowest_three_branches_in_100_nm_grains": 66, "lattice_thermal_diffusivity_mm2_per_s": 0.69, "isochoric_heat_capacity_MJ_per_m3_K": 1.4, "heat_carriers": {"median_free_path_nm": 10, "median_speed_km_per_s": 1.5, "median_lifetime_ps": 6.6, "percent_of_heat_capacity_that_carries_half_the_heat": 1.7}, "heat_carriers_along_the_best_direction": {"median_speed_km_per_s": 1.3, "median_lifetime_ps": 4.6, "percent_of_heat_capacity_that_carries_half_the_heat": 2.0}, "heat_carriers_along_the_worst_direction": {"median_speed_km_per_s": 1.0, "median_lifetime_ps": 9.9, "percent_of_heat_capacity_that_carries_half_the_heat": 0.45}, "frequency_below_which_heat_is_carried_cm-1": {"50%": 28, "90%": 89}, "percent_of_heat_by_frequency_cm-1": {"0 to 20": 34, "20 to 40": 34, "40 to 60": 16, "60 to 80": 4, "80 to 100": 4, "100 to 120": 3, "over 120": 4}, "percent_of_heat_by_branch": {"1": 19, "2": 26, "3": 26, "4": 7, "5": 7, "6": 2, "7 to 18": 13}, "modes_that_carry_the_most_heat": [{"branch": 3, "at": "q = (0, 0, 1/9)", "equivalent_wavevectors": 2, "frequency_cm-1": 14, "speed_km_per_s": 2.9, "lifetime_ps": 61, "percent_of_heat": 2.6}, {"branch": 3, "at": "q = (0, 1/17, 0)", "equivalent_wavevectors": 2, "frequency_cm-1": 15, "speed_km_per_s": 3.1, "lifetime_ps": 35, "percent_of_heat": 1.7}, {"branch": 2, "at": "q = (0, 0, 1/9)", "equivalent_wavevectors": 2, "frequency_cm-1": 7, "speed_km_per_s": 1.5, "lifetime_ps": 130, "percent_of_heat": 1.5}, {"branch": 2, "at": "q = (0, 1/17, 1/9)", "equivalent_wavevectors": 4, "frequency_cm-1": 11, "speed_km_per_s": 1.7, "lifetime_ps": 60, "percent_of_heat": 1.4}, {"branch": 3, "at": "q = (1/7, 1/17, 0)", "equivalent_wavevectors": 4, "frequency_cm-1": 17, "speed_km_per_s": 2.7, "lifetime_ps": 20, "percent_of_heat": 1.2}, {"branch": 3, "at": "q = (1/7, 0, −1/9)", "equivalent_wavevectors": 2, "frequency_cm-1": 11, "speed_km_per_s": 2.1, "lifetime_ps": 57, "percent_of_heat": 1.2}, {"branch": 3, "at": "q = (1/7, 0, 0)", "equivalent_wavevectors": 2, "frequency_cm-1": 13, "speed_km_per_s": 3.0, "lifetime_ps": 30, "percent_of_heat": 1.2}, {"branch": 3, "at": "q = (1/7, 1/17, −1/9)", "equivalent_wavevectors": 4, "frequency_cm-1": 16, "speed_km_per_s": 2.8, "lifetime_ps": 18, "percent_of_heat": 1.2}], "heat_capacity_weighted_anharmonic_linewidth_percent_of_frequency": 7.1, "cubic_forces_at_classical_thermal_displacements_percent_of_harmonic": 29, "four_phonon_percent_of_heat_carrying_phonons_scattering": 18, "tunnelling_percent_of_conductivity": 14}, "ground_state": {"method": "r²SCAN+rVV10", "program": "dft", "energy_above_hull_meV_per_atom": 37, "magnetic_order": "none"}, "notes_on_the_results": {"notes": ["The direction of the lowest principal value lies 33° from a.", "The conductivity would be 23% higher without four-phonon scattering, and 3% lower in the relaxation-time approximation.", "Our own correction for the longest sound waves, which phono3py's mesh samples poorly, gives 8% of the conductivity.", "Tunnelling isn't calculated again for the mean values without four-phonon scattering, with one isotope of each element and in grains, but is held at 0.14 W/(m K).", "By the fitted force constants, the lowest optical mode at Γ is 42 cm⁻¹, moving the atoms mostly along b, with 83% of its kinetic energy on Bi and 17% on Se (14% on Se2); and the lowest mode of the waves that double the cell, at q = (0, 0, 1/2), is 15 cm⁻¹, moving the atoms mostly along b, with 63% of its kinetic energy on Bi and 37% on Se (21% on Se1 and 16% on Se2). Under 40 cm⁻¹ the fit can be off by tens of cm⁻¹, and can hide a weak instability.", "At 600 K its phonons are strongly damped. Heat then also shifts their frequencies, which is left out, and can change the value by a third or more.", "A separate calculation of its harmonic spectrum, by frozen waves, found no imaginary mode at its own wavevectors.", "The remaining notes are on the crystal's structure and ground state.", "The crystal's relaxation moved far from the starting structure.", "The crystal's relaxation began in space group P-1 with 6 atoms in the primitive cell, and ended within 0.03 Å of the higher symmetry of space group C2/m.", "Another structure of this formula, one from the Materials Project in space group C2/m too but with its atoms arranged differently, lies 22 meV per atom below the crystal."]}, "run_times": {"this_property": ["Drawing of randomly displaced supercells: 1 s on 4 vCPUs (Intel Xeon).", "r²SCAN+rVV10 single point, 146 runs: from 13 s (18 atoms, 2×2×2 k-mesh) to 35 s (30 atoms, 6 k-points) on 4 vCPUs (AMD EPYC), summing to 56 min.", "r²SCAN+rVV10 single point, 102 runs: from 9 s (30 atoms, 2×2×2 k-mesh) to 30 s (30 atoms, 24 k-points) on 16 vCPUs (AMD EPYC), summing to 23 min.", "r²SCAN DFPT permittivity and Born charges with their ground state (6 atoms, 160 k-points, 972-point k-mesh for the density and further k-points of its own for the field's response): 92 s on 16 vCPUs (AMD EPYC).", "phono3py and FourPhonon, phonon Boltzmann transport with three-phonon scattering and randomly sampled four-phonon processes, after a fit of force constants to given forces (6 atoms, 2,142 three-phonon q-points): 5.5 min on 16 vCPUs (Intel Xeon).", "Together these used 12 vCPU-hours."]}}